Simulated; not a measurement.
{"fragment": "Al(Me-amd)", "formula": "AlC4H9N2", "abbreviations": {"Me-amd": "N,N'-dimethylacetamidinate, C4H9N2"}, "face": "Ni₂Al₃(10-11)", "about": "Part of a network of reactions for the thermal atomic layer deposition of Ni2Al3 on itself. The slab was cut from the crystal at rev-vdW-DF2's lattice (a = 4.023, c = 4.895 Å), and is 8.5 Å thick, with its lowest 56% of atoms held and Al outermost. In rev-vdW-DF2 it had the lowest surface energy of 27 endings of 9 low-index faces that aren't polar, each in its smallest cell, at chemical potentials midway between those of the film's equilibria with its two neighbouring solids. In rev-vdW-DF2's tests of this slab with Cl, CO and an adatom, a finer k-mesh than the energies' moved an energy of adsorption by up to 0.01 eV (0.9%), a wider cell (where the site was the same) by 0.01 eV (0.9%), and more held layers by 0.04 eV (2.9%), where the percentages are of those energies' mean size.", "method": "Plane-wave PAW DFT. rev-vdW-DF2 made the structures and vibrations, from starts that learned potentials proposed, and r²SCAN+rVV10, optB88-vdW and RPBE are single points on those structures. optB88-vdW is close kin to rev-vdW-DF2, so their agreement shows little, and RPBE has no dispersion, so it binds large fragments too weakly. A star marks what is adsorbed. Each fragment is alone in its cell on a clean face, where a film that grows is crowded and rough. Energies are electronic, with no zero-point energy unless they say so. The slab is Al60Ni30, with its lowest 50 atoms held, in a cell of 1.21 nm² by 25 Å, with a dipole correction. Its k-mesh is 2×2 shifted for structures and 3×3 for energies, which are extrapolated from a Gaussian smearing of 0.2 eV. Each energy had a search for lower electronic states. rev-vdW-DF2's also tested for a magnet, and the other methods have spin only where it found one. Free molecules and solids were relaxed in rev-vdW-DF2 too, in cells and meshes of their own, and each method has one cutoff for them and the slab. Atoms count as bonded within 1.22 times the sum of their covalent radii plus 0.1 Å, and hollows of different stacking aren't told apart. Wavenumbers are with the slab held still, so by the reduced mass the stretch of a bond to one of its atoms is too low, by up to about half where that atom is much the lighter.", "search": "The learned potential PET-MAD relaxed 112 starts, which were made by docking it at random sites. It then tried 96 changes to the lowest. Another learned potential relaxed 144 more starts. DFT relaxed 4 of the proposed structures.", "known_errors": ["Against 9 binding energies of H, O and small molecules on Ru, Rh and Ir, derived from measurements, the mean absolute error was 0.33 eV (29% of the mean size) in rev-vdW-DF2, 0.49 (43%) in r²SCAN+rVV10, 0.33 (29%) in optB88-vdW and 0.29 (25%) in RPBE. In rev-vdW-DF2, all of them were too strong. RPBE's error is mostly that of NH₃ and two alkanes, which it binds too weakly or not at all. In rev-vdW-DF2, 7 differences between them of over 0.2 eV (0.61 on average) were 25% off, and 100% had the right sign. So rev-vdW-DF2 missed our pass mark (0.2 eV and 25%, with differences under 50% off and 85% right in sign). Trends between faces are barely tested. No measured case had a halogen, a precursor or a large ligand, or was on Mo or a compound.", "In all 26 whole reactions that were checked against tabulated enthalpies (of metal halides, carbonyls and RuO₄), all four methods put the way from the gaseous precursor to the film too far uphill, by a mean 1.6 to 1.9 eV a molecule (47% to 57% of the mean size). Their spread doesn't show this error, and how it's shared among the steps is unknown.", "A random 75 early fragments were searched again, about three times as hard and from another seed. In rev-vdW-DF2 that found a state over 0.1 eV lower (3% of a mean formation energy) in 6 of them, by at most 0.8 eV. The larger ones among them had had about 50 to 65 starts on PET-MAD, where later ones have 112."], "formation_energy_eV": {"reaction": "Al(solid) + 4 CH4(g) + 2 NH3(g) → Al(Me-amd)* + 6.5 H2(g)", "rev-vdW-DF2": 2.21, "r²SCAN+rVV10": 2.78, "optB88-vdW": 1.93, "RPBE": 4.55, "range": "2.62 eV, 91% of their mean size (0.85 eV without RPBE)", "signs": "agree"}, "in_rev-vdW-DF2": {"bonded": "Al to 4 Al; N to 1 Al; C to 1 Al; N to 2 Al", "bonds_to_the_slab_Å": {"Al1–Al(s)": [2.56, 2.58, 2.84, 3.13], "N6–Al(s)": [1.96], "C7–Al(s)": [2.13], "N12–Al(s)": [1.95, 2.08]}, "own_bonds_Å": {"Al1–N6": 2.03, "C2–N6": 1.48, "N6–C7": 1.5, "C7–C8": 1.53, "C7–N12": 1.52, "N12–C13": 1.49}, "bader_charge_e": -2.19, "bader_charges_e": {"Al1": 0.33, "C2": 0.29, "N6": -1.52, "C7": -0.04, "C8": 0.0, "N12": -1.5, "C13": 0.28}, "work_function_eV": {"clean": 3.87, "with_it": 3.46}, "largest_move_of_a_slab_atom_Å": 0.4, "poses_and_their_eV_above_it_on_the_structures_mesh": [["Al to 4 Al; N to 1 Al; C to 1 Al; N to 2 Al", 0.0], ["Al to 4 Al; N to 1 Al; C to 1 Al; N to 2 Al", 0.03], ["Al to 4 Al; N to 1 Al; C to 1 Al; N to 2 Al", 0.23], ["Al to 4 Al; N to 1 Al; C to 1 Al; N to 2 Al", 0.29]], "structure_Å": "Al1 0.00 0.00 1.86; C2 1.97 -1.89 3.01; H3 2.71 -2.69 2.81; H4 2.53 -0.95 3.10; H5 1.48 -2.09 3.98; N6 1.00 -1.77 1.91; C7 0.02 -2.89 1.71; C8 -0.94 -3.02 2.89; H9 -0.43 -3.22 3.85; H10 -1.66 -3.83 2.72; H11 -1.52 -2.09 3.01; N12 0.71 -4.22 1.42; C13 1.00 -5.08 2.60; H14 0.08 -5.35 3.15; H15 1.47 -6.01 2.25; H16 1.70 -4.60 3.30; Al(s) -1.10 -2.27 0.01; Al(s) -1.89 0.36 0.15; Al(s) 1.66 -1.47 0.10; Al(s) 1.14 1.42 0.05; Al(s) 2.25 -4.33 0.04; Al(s) -0.37 -5.02 0.00"}, "run_times": ["a search for a fragment's poses with the learned potential PET-MAD (106 atoms): 975 s on 16 vCPUs (AMD EPYC).", "relaxations with a learned potential, and not DFT (106 atoms): 26 s on one shared H100.", "rev-vdW-DF2 relaxation of a slab, 5 runs (90 to 106 atoms): 31 to 249 s each on 16 vCPUs (AMD EPYC, Intel Xeon).", "rev-vdW-DF2 single point on a slab, with a search for lower electronic states, 3 runs (90 to 106 atoms): 43 to 650 s each on 16 vCPUs (AMD EPYC, Intel Xeon).", "r²SCAN+rVV10 single point on a slab, with a search for lower electronic states, 2 runs (90 to 106 atoms): 135 to 362 s each on 16 vCPUs (AMD EPYC, Intel Xeon).", "optB88-vdW single point on a slab, with a search for lower electronic states, 2 runs (90 to 106 atoms): 32 to 44 s each on 16 vCPUs (AMD EPYC).", "RPBE single point on a slab, with a search for lower electronic states, 2 runs (90 to 106 atoms): 36 to 42 s each on 16 vCPUs (AMD EPYC).", "rev-vdW-DF2 force constants of an adsorbate by finite differences in the DFT code, 3 runs (106 atoms): 452 to 1,344 s each on 16 vCPUs (AMD EPYC, Intel Xeon)."]}